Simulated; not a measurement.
{"formula": "ZrSiS", "space_group": "P4/nmm", "property": "relaxed structure and ground state", "method": {"name": "revPBE", "program": "dft", "in_general": "The crystal is relaxed with density functional theory in a plane-wave PAW code, using revPBE, a GGA functional, with spin. DFT starts from a learned potential's guess (PET-MAD or PET-OMat) where that lies near the starting structure, and from the starting structure too where the guess goes far. A few collinear magnetic orders are tried wherever a moment survives, and the relaxation keeps the starting symmetry unless such an order lowers it. All this is at 0 K, for perfectly ordered crystals, without zero-point energy, spin–orbit coupling, a Hubbard U or long-range dispersion forces."}, "structure": {"origin_choice": 2, "cell": {"a": 3.568, "c": 8.192}, "sites": [["Zr", "2c", 0.25, 0.25, 0.2681], ["Si", "2a", 0.75, 0.25, 0], ["S", "2c", 0.25, 0.25, 0.623]], "relaxed_in": "revPBE", "starting_structure": "a measured one from the Crystallography Open Database", "before_relaxation": {"space_group": "P4/nmm", "origin_choice": 2, "cell": {"a": 3.55, "c": 8.07}, "sites": [["Zr", "2c", 0.25, 0.25, 0.271], ["Si", "2a", 0.75, 0.25, 0], ["S", "2c", 0.25, 0.25, 0.622]]}}, "values": {"volume_Å3_per_atom": 17.38, "density_g_per_cm3": 4.82, "formation_energy_eV_per_atom": -1.162, "band_gap_eV": 0.0, "magnetic_order": "none"}, "measured": ["Measured at an unlisted temperature: a = 3.550 Å and c = 8.070 Å (Onken et al., Zeitschrift für anorganische und allgemeine Chemie 333, 267, 1964; COD 1538429). The relaxed volume is 2.5% larger. In the measured cell, the relaxed fractional coordinates put every atom within 0.03 Å of its measured place."], "notes_on_the_results": {"notes": ["Relaxed ZrSiS: space group P4/nmm, 6 atoms in the primitive cell, 17.38 Å³ per atom, 4.82 g/cm³", "Neighbours: Zr has 5 S (4 at 2.68 and 1 at 2.91 Å), 4 Si at 2.83 Å and 4 Zr at 3.57 Å. Si has 4 Si at 2.52 Å and 4 Zr at 2.83 Å. S has 5 Zr (4 at 2.68 and 1 at 2.91 Å) [SZr₅ square pyramid].", "Formation energy: −1.162 eV per atom, from hcp Zr (space group P6_3/mmc), Si (space group Fd-3m) and orthorhombic S₈ (space group Fddd).", "Magnetism: no moments. No lower state came from starting with parallel spins.", "Band gap (revPBE): none, as the valence and conduction bands overlap, by at least 0.40 eV. The density of states at the Fermi level, averaged over about 0.1 eV, is 0.14 per eV per atom."]}, "run_times": {"this_calculation": ["revPBE single point, 5 runs (6 atoms): from 4 s (294 k-points, light settings) to 8 s (294 k-points, spin-polarised, light settings) on 4 vCPUs (Intel Xeon), summing to 33 s.", "revPBE relaxation, 2 runs (6 atoms): 17 s (384 k-points, 6 steps) and 29 s (784 k-points, 5 steps) on 4 vCPUs (Intel Xeon).", "revPBE single point with band energies, 4 runs (6 atoms, 432 k-points): from 4 s (bands at 20 k-points) to 17 s (bands at 620 k-points) on 4 vCPUs (Intel Xeon), summing to 34 s.", "Together these used 7.5 vCPU-minutes."]}}